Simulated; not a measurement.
{"layers_of": "Al", "formula": "Al", "series": "Only the coverage changes.", "face": "RhAl(110)", "about": "Part of a network of reactions for the thermal atomic layer deposition of RhAl on itself. The slab was cut from the crystal at rev-vdW-DF2's lattice (a = 2.990 Å), and is 6.4 Å thick, with its lowest 50% of atoms held and Al and Rh outermost. In rev-vdW-DF2 it had the lowest surface energy of 8 endings of 5 low-index faces that aren't polar, each in its smallest cell, at chemical potentials midway between those of the film's equilibria with its two neighbouring solids. In rev-vdW-DF2's tests of this slab with Cl, CO and an adatom, a finer k-mesh than the energies' moved an energy of adsorption by up to 0.04 eV (2.3%), a wider cell (where the site was the same) by 0.009 eV (0.5%), and more held layers by 0.06 eV (3.7%), where the percentages are of those energies' mean size.", "method": "Plane-wave PAW DFT in our DFT code. rev-vdW-DF2 made the structures and vibrations, from starts that learned potentials proposed, and r²SCAN+rVV10, optB88-vdW and RPBE are single points on those structures. optB88-vdW is close kin to rev-vdW-DF2, so their agreement shows little. RPBE has no dispersion, so it binds large fragments too weakly, to the slab and to each other. A star marks what is adsorbed. Energies are electronic, with no zero-point energy unless they say so. PET-MAD ran with D3 dispersion. The slab is Al32Rh32, with its lowest 32 atoms held, in a cell of 1.01 nm² by 22.5 Å, with a dipole correction. Its k-mesh is 2×2 shifted for structures and 3×3 for energies, which are extrapolated from a Gaussian smearing of 0.2 eV. Each energy had a search for lower electronic states. rev-vdW-DF2's also tested for a magnet, and the other methods have spin only where it found one. Each layer is the lowest that was found with every copy whole and touching the slab, and with no atom of the slab over about 1.8 Å from its site. It has to repeat with the cell, so an order that doesn't fit is missed. Copies may not come within bonding distance, of about 1.25 single bonds, except by metal, Si or B atoms, or as bare P. Nothing here tests a layer against breaking up, or against a compound of the film.", "known_errors": ["Against 9 binding energies of H, O and small molecules on Ru, Rh and Ir, derived from measurements, the mean absolute error was 0.33 eV (29% of the mean size) in rev-vdW-DF2, 0.49 (43%) in r²SCAN+rVV10, 0.33 (29%) in optB88-vdW and 0.29 (25%) in RPBE. In rev-vdW-DF2, all of them were too strong. RPBE's error is mostly that of NH₃ and two alkanes, which it binds too weakly or not at all. In rev-vdW-DF2, 7 differences between them of over 0.2 eV (0.61 on average) were 25% off, and 100% had the right sign. So rev-vdW-DF2 missed our pass mark (0.2 eV and 25%, with differences under 50% off and 85% right in sign). Trends between faces are barely tested. No measured case had a halogen, a precursor or a large ligand, or was on Mo or a compound.", "Against the 7 densest layers seen in vacuum on Ru and Rh, the mean absolute error was 0.10 of a layer (17% of the mean size) in rev-vdW-DF2, 0.14 (23%) in r²SCAN+rVV10, 0.10 (17%) in optB88-vdW and 0.08 (14%) in RPBE. Ours end where one more molecule binds by under 30 kT, partly at assumed temperatures, and Cl's and Br's were 56% and 31% too dense in rev-vdW-DF2, though slow sticking may limit the measured ones. Against 2 measured falls of binding with coverage on Ru, the mean absolute error was 0.18 eV (41% of the mean size) in rev-vdW-DF2, 0.15 (34%) in r²SCAN+rVV10, 0.18 (40%) in optB88-vdW and 0.07 (16%) in RPBE. So rev-vdW-DF2 met our pass mark (20% in the layers, and 0.2 eV and 50% in the falls). No measured case was of a large ligand, or on Mo or a compound.", "For 42 random fragments and faces, a search twice as long from another seed differed by 0.010 eV a copy on average over 216 counts (4% of their mean change with coverage), and 0.24 at worst, where no atom of the slab had moved by over 0.8 Å. Where one had, it was 0.037 eV a copy on average over 69 counts (11% of their mean change with coverage), and 0.23 at worst.", "In 54 random cases with no spin in the narrower cells, VASP's r²SCAN+rVV10 gave the changes in a copy's mean energy with coverage within 0.011 eV of this program's on average (2.4% of their mean size), and 0.05 eV at worst."], "search": "At each count the learned potential PET-MAD began 64 to 112 relaxations, of ordered and random arrangements and of changes to the lowest. Another learned potential also ranked the lowest, with short anneals. DFT relaxed up to 4 of each count, and a lower one may exist.", "reaction": "Al(solid) → Al*", "how_to_read": "A further copy's energy is the mean for those added since the row before. Structures have z from the clean slab's highest atom. Only the last listed copy vibrates, with everything else still, and it needn't be a typical one.", "clean_face_in_rev-vdW-DF2": {"sides_Å": [[10.36, 0.0], [-3.45, 9.76]], "repeats_of_its_smallest_cell": 8, "work_function_eV": 5.05, "highest_atoms_Å": "Al 6.90 6.10 -2.19; Al 1.73 6.10 -2.19; Al 5.18 3.66 -2.19; Al 8.63 1.22 -2.19; Al 0.00 3.66 -2.19; Al 3.45 1.22 -2.19; Al 3.45 8.54 -2.19; Al -1.73 8.54 -2.19; Rh 4.32 6.10 -2.25; Rh -0.86 6.10 -2.25; Rh 2.59 3.66 -2.25; Rh 6.04 1.22 -2.25; Rh 7.77 3.66 -2.25; Rh 0.86 1.22 -2.25; Rh 0.86 8.54 -2.25; Rh 6.04 8.54 -2.25; Al 5.18 7.32 0.00; Al 0.00 7.32 0.00; Al 3.45 4.88 0.00; Al 6.91 2.44 0.00; Al -1.72 4.88 0.00; Al 1.73 2.44 0.00; Al 5.18 0.00 0.00; Al 0.00 0.00 0.00; Rh 6.04 4.88 -0.18; Rh 0.87 4.88 -0.19; Rh 4.32 2.44 -0.19; Rh 7.77 0.00 -0.19; Rh -0.86 2.44 -0.18; Rh 2.59 0.00 -0.19; Rh 2.59 7.32 -0.19; Rh -2.59 7.32 -0.19"}, "layers": [{"copies": 1, "per_nm²": 1.0, "each_further_copy_eV": {"rev-vdW-DF2": -0.6, "r²SCAN+rVV10": -0.55, "optB88-vdW": -0.64, "RPBE": -0.37, "range": "0.27 eV, 50% of their mean size (0.09 eV without RPBE)", "signs": "agree"}, "in_rev-vdW-DF2": {"copies_by_their_bonds": {"Al to 2 Al and 2 Rh": 1}, "bonds_to_the_slab_Å": {"Al–Al": "2.87", "Al–Rh": "2.39"}, "mean_bader_charge_e": 1.0, "work_function_eV": 4.64, "largest_move_of_a_slab_atom_Å": 0.13, "the_last_copy's_wavenumbers_cm-1": "141 208 295", "structure_Å": "Al 0.00 3.66 1.75"}}, {"copies": 4, "per_nm²": 4.0, "each_further_copy_eV": {"rev-vdW-DF2": -0.5, "r²SCAN+rVV10": -0.45, "optB88-vdW": -0.54, "RPBE": -0.28, "range": "0.26 eV, 59% of their mean size (0.09 eV without RPBE)", "signs": "agree"}, "mean_of_all_copies_eV": {"rev-vdW-DF2": -0.53, "r²SCAN+rVV10": -0.48, "optB88-vdW": -0.57, "RPBE": -0.3}, "in_rev-vdW-DF2": {"copies_by_their_bonds": {"Al to 2 Al and 2 Rh": 4}, "bonds_to_the_slab_Å": {"Al–Al": "2.89 to 2.90", "Al–Rh": "2.42"}, "to_the_nearest_other_copy_Å": "4.22", "mean_bader_charge_e": 0.92, "work_function_eV": 4.1, "largest_move_of_a_slab_atom_Å": 0.18, "the_last_copy's_wavenumbers_cm-1": "114 189 263", "structure_Å": "Al 3.45 8.54 1.80; Al 3.46 1.22 1.80; Al 0.00 3.66 1.80; Al 6.91 6.10 1.80"}}, {"copies": 6, "per_nm²": 5.9, "each_further_copy_eV": {"rev-vdW-DF2": -0.16, "r²SCAN+rVV10": -0.19, "optB88-vdW": -0.18, "RPBE": -0.15, "range": "0.04 eV, 24% of their mean size (0.03 eV without RPBE)", "signs": "agree"}, "mean_of_all_copies_eV": {"rev-vdW-DF2": -0.41, "r²SCAN+rVV10": -0.38, "optB88-vdW": -0.44, "RPBE": -0.25}, "in_rev-vdW-DF2": {"copies_by_their_bonds": {"Al to 2 Al and 2 Rh": 4, "Al to 1 Al and 2 Rh": 2}, "bonds_to_the_slab_Å": {"Al–Al": "2.67 to 2.96", "Al–Rh": "2.44 to 2.75"}, "to_the_nearest_other_copy_Å": "2.79 to 2.87", "contacts_of_bonding_length_between_copies": {"Al–Al": 5}, "mean_bader_charge_e": 0.69, "work_function_eV": 4.49, "largest_move_of_a_slab_atom_Å": 0.19, "the_last_copy_is_bonded": "Al to 2 Al and 2 Rh", "the_last_copy's_wavenumbers_cm-1": "122 177 256", "structure_Å": "Al 4.59 4.08 2.09; Al 6.76 5.94 1.91; Al 3.55 1.42 1.90; Al 2.31 5.68 2.09; Al 3.35 8.35 1.90; Al 0.15 3.82 1.91"}}, {"copies": 8, "per_nm²": 7.9, "each_further_copy_eV": {"rev-vdW-DF2": -0.38, "r²SCAN+rVV10": -0.48, "optB88-vdW": -0.37, "RPBE": -0.43, "range": "0.11 eV, 27% of their mean size (0.11 eV without RPBE)", "signs": "agree"}, "mean_of_all_copies_eV": {"rev-vdW-DF2": -0.4, "r²SCAN+rVV10": -0.41, "optB88-vdW": -0.42, "RPBE": -0.29}, "in_rev-vdW-DF2": {"copies_by_their_bonds": {"Al to 1 Al and 2 Rh": 4, "Al to 2 Al and 2 Rh": 2, "Al to 2 Al and 1 Rh": 2}, "bonds_to_the_slab_Å": {"Al–Al": "2.81 to 2.99", "Al–Rh": "2.40 to 3.03"}, "to_the_nearest_other_copy_Å": "2.66 to 2.74", "contacts_of_bonding_length_between_copies": {"Al–Al": 10}, "mean_bader_charge_e": 0.51, "work_function_eV": 4.49, "largest_move_of_a_slab_atom_Å": 0.21, "the_last_copy_is_bonded": "Al to 2 Al and 1 Rh", "the_last_copy's_wavenumbers_cm-1": "128 196 230", "structure_Å": "Al 4.99 3.99 2.03; Al -0.28 3.27 1.99; Al -0.55 5.88 2.44; Al 7.09 5.77 2.03; Al 2.00 6.49 1.99; Al 3.08 1.28 2.03; Al -1.35 8.48 2.03; Al 2.27 3.88 2.45"}}, {"copies": 10, "per_nm²": 9.9, "each_further_copy_eV": {"rev-vdW-DF2": -0.34, "r²SCAN+rVV10": -0.42, "optB88-vdW": -0.33, "RPBE": -0.27, "range": "0.15 eV, 44% of their mean size (0.09 eV without RPBE)", "signs": "agree"}, "mean_of_all_copies_eV": {"rev-vdW-DF2": -0.39, "r²SCAN+rVV10": -0.41, "optB88-vdW": -0.4, "RPBE": -0.29}, "in_rev-vdW-DF2": {"copies_by_their_bonds": {"Al to 2 Al and 2 Rh": 4, "Al to 1 Al and 1 Rh": 2, "Al to 2 Al and 1 Rh": 2, "Al to 1 Al and 2 Rh": 2}, "bonds_to_the_slab_Å": {"Al–Al": "2.72 to 3.15", "Al–Rh": "2.49 to 3.10"}, "to_the_nearest_other_copy_Å": "2.58 to 2.80", "contacts_of_bonding_length_between_copies": {"Al–Al": 20}, "mean_bader_charge_e": 0.44, "work_function_eV": 4.29, "largest_move_of_a_slab_atom_Å": 0.19, "the_last_copy_is_bonded": "Al to 2 Al and 1 Rh", "the_last_copy's_wavenumbers_cm-1": "143 199 304", "structure_Å": "Al 4.74 5.99 2.54; Al 3.60 8.36 1.98; Al 6.46 1.11 2.54; Al 3.74 1.12 1.89; Al 5.33 3.48 1.98; Al 8.33 3.21 2.21; Al 2.02 6.01 1.89; Al 7.39 5.63 2.15; Al 9.12 0.75 2.15; Al 6.60 8.09 2.21"}}, {"copies": 12, "per_nm²": 11.9, "each_further_copy_eV": {"rev-vdW-DF2": -0.54, "r²SCAN+rVV10": -0.54, "optB88-vdW": -0.55, "RPBE": -0.45, "range": "0.10 eV, 19% of their mean size (0.01 eV without RPBE)", "signs": "agree"}, "mean_of_all_copies_eV": {"rev-vdW-DF2": -0.41, "r²SCAN+rVV10": -0.43, "optB88-vdW": -0.43, "RPBE": -0.32}, "in_rev-vdW-DF2": {"copies_by_their_bonds": {"Al to 2 Al and 2 Rh": 8, "Al to 2 Al": 4}, "bonds_to_the_slab_Å": {"Al–Al": "2.94 to 2.96", "Al–Rh": "2.55 to 2.67"}, "to_the_nearest_other_copy_Å": "2.70", "contacts_of_bonding_length_between_copies": {"Al–Al": 20}, "mean_bader_charge_e": 0.39, "work_function_eV": 4.58, "largest_move_of_a_slab_atom_Å": 0.09, "the_last_copy_is_bonded": "Al to 2 Al and 2 Rh", "the_last_copy's_wavenumbers_cm-1": "186 191 241", "structure_Å": "Al 2.59 3.66 2.49; Al 6.84 6.01 2.03; Al 3.39 1.13 2.03; Al 1.79 6.19 2.03; Al 8.70 1.31 2.03; Al -0.86 6.10 2.49; Al 6.04 8.54 2.49; Al -0.06 3.57 2.03; Al 3.39 8.45 2.03; Al -1.66 8.64 2.03; Al 6.04 1.22 2.50; Al 5.25 3.75 2.03"}}, {"copies": 14, "per_nm²": 13.8, "each_further_copy_eV": {"rev-vdW-DF2": -0.16, "r²SCAN+rVV10": -0.25, "optB88-vdW": -0.13, "RPBE": -0.2, "range": "0.12 eV, 65% of their mean size (0.12 eV without RPBE)", "signs": "agree"}, "mean_of_all_copies_eV": {"rev-vdW-DF2": -0.38, "r²SCAN+rVV10": -0.4, "optB88-vdW": -0.39, "RPBE": -0.3}, "in_rev-vdW-DF2": {"copies_by_their_bonds": {"Al to 2 Al and 2 Rh": 4, "Al to 1 Al and 2 Rh": 4, "Al to 2 Al and 1 Rh": 4, "no bond to the slab": 2}, "bonds_to_the_slab_Å": {"Al–Al": "2.78 to 3.06", "Al–Rh": "2.57 to 3.05"}, "to_the_nearest_other_copy_Å": "2.60 to 2.71", "contacts_of_bonding_length_between_copies": {"Al–Al": 34}, "mean_bader_charge_e": 0.35, "work_function_eV": 4.31, "largest_move_of_a_slab_atom_Å": 0.21, "the_last_copy_is_bonded": "Al to 1 Al and 2 Rh", "the_last_copy's_wavenumbers_cm-1": "184 215 275", "structure_Å": "Al 1.92 6.12 2.02; Al 8.83 1.24 2.02; Al 0.05 3.47 2.02; Al 3.50 8.35 2.02; Al 3.81 0.96 2.13; Al 7.26 5.84 2.13; Al 6.36 0.99 2.80; Al -0.54 5.88 2.80; Al 4.62 5.88 2.51; Al 1.17 1.00 2.51; Al 6.28 8.37 2.28; Al 2.83 3.49 2.28; Al -1.36 8.30 2.13; Al 5.54 3.42 2.13"}}, {"copies": 16, "per_nm²": 15.8, "each_further_copy_eV": {"rev-vdW-DF2": -0.12, "r²SCAN+rVV10": -0.27, "optB88-vdW": -0.08, "RPBE": -0.11, "range": "0.19 eV, 131% of their mean size (0.19 eV without RPBE)", "signs": "agree"}, "mean_of_all_copies_eV": {"rev-vdW-DF2": -0.35, "r²SCAN+rVV10": -0.39, "optB88-vdW": -0.35, "RPBE": -0.28}, "in_rev-vdW-DF2": {"copies_by_their_bonds": {"Al to 1 Al and 1 Rh": 4, "Al to 1 Al and 2 Rh": 4, "Al to 2 Al and 1 Rh": 4, "Al to 2 Al": 2, "Al to 2 Al and 2 Rh": 2}, "bonds_to_the_slab_Å": {"Al–Al": "2.81 to 3.14", "Al–Rh": "2.58 to 2.88"}, "to_the_nearest_other_copy_Å": "2.57 to 2.62", "contacts_of_bonding_length_between_copies": {"Al–Al": 48}, "mean_bader_charge_e": 0.29, "work_function_eV": 4.21, "largest_move_of_a_slab_atom_Å": 0.22, "the_last_copy_is_bonded": "Al to 2 Al and 1 Rh", "the_last_copy's_wavenumbers_cm-1": "132 234 309", "structure_Å": "Al 6.53 7.32 2.45; Al 1.53 -0.62 2.15; Al -1.15 6.70 2.38; Al 0.88 8.53 2.41; Al 3.46 1.20 2.00; Al 7.29 4.86 2.45; Al 1.74 6.08 2.00; Al 9.02 -0.03 2.45; Al 4.62 5.47 2.38; Al 2.60 3.64 2.41; Al 3.66 7.91 2.17; Al -0.20 4.26 2.15; Al 5.39 3.03 2.17; Al 6.35 0.59 2.38; Al 8.26 2.44 2.45; Al 0.57 1.82 2.38"}}], "denser_layers": "With 17 copies PET-MAD's relaxations left no such layer: a copy rose out of contact with the slab (32 starts). DFT didn't try that count. So the last row is where the search ended, and a real layer may saturate before or after it.", "unevenness": "In rev-vdW-DF2 these counts lie above patches of a thinner and a denser layer: 6 (0.39 eV a cell), 8 (0.34 eV a cell), 10 (0.38 eV a cell). Either the copies gather into islands, or the cell or the search missed a lower arrangement.", "whether_the_methods_agree_on_further_copies": {"margin_eV": 0.05, "on_each_member's_sign": {"agree": 8, "disagree": 0}, "on_each_pair's_order": {"agree": 18, "disagree": 5, "too_close_to_tell": 5}}, "run_times": ["a search for a fragment's layers with the learned potential PET-MAD (84 atoms): 952 s on 16 vCPUs (AMD EPYC).", "anneals by molecular dynamics, and relaxations with a learned potential, and not DFT, 8 runs (65 to 80 atoms): 101 to 127 s each on one shared H100.", "relaxations with a learned potential, and not DFT, 8 runs (65 to 80 atoms): 1 s each on one shared H100.", "rev-vdW-DF2 relaxation of a slab in our DFT code, 30 runs (64 to 80 atoms): 21 to 121 s each on 16 vCPUs (AMD EPYC, Intel Xeon).", "rev-vdW-DF2 single point on a slab in our DFT code, with a search for lower electronic states, 10 runs (64 to 80 atoms): 12 to 218 s each on 16 vCPUs (AMD EPYC).", "r²SCAN+rVV10 single point on a slab in our DFT code, with a search for lower electronic states, 9 runs (64 to 80 atoms): 55 to 132 s each on 16 vCPUs (AMD EPYC).", "optB88-vdW single point on a slab in our DFT code, with a search for lower electronic states, 9 runs (64 to 80 atoms): 19 to 41 s each on 16 vCPUs (AMD EPYC).", "RPBE single point on a slab in our DFT code, with a search for lower electronic states, 9 runs (64 to 80 atoms): 16 to 32 s each on 16 vCPUs (AMD EPYC, Intel Xeon).", "rev-vdW-DF2 force constants of an adsorbate by finite differences in our DFT code, 8 runs (65 to 80 atoms): 51 to 77 s each on 16 vCPUs (AMD EPYC)."]}